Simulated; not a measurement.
{"formula": "Rb3PaO4", "space_group": "P2/c", "property": "refractive index and optical absorption", "method": {"name": "r²SCAN by independent particles, moved to HSE06's gap, without excitons, local fields, phonons or spin–orbit coupling", "program": "dft", "known_error": "In our tests on 54 crystals with direct gaps over 1.2 eV, it missed the refractive index measured below the gap by 3% on average, while Abbe numbers were about a quarter too high, and absorption near the edge was often only half the measured."}, "notes": ["If p, d or f levels of Pa form a band edge, spin–orbit coupling mixes them, which can brighten a weak or forbidden transition, though not one that parity forbids, and can shrink the spread between polarisations. r²SCAN misplaces the f levels of Pa, so the transitions from or to them are unreliable.", "The onsets share the error of HSE06's gap. In our three tests on gaps that end in an empty f level, HSE06 without spin–orbit coupling lay 0 to 1.1 eV above the measured optical gap.", "Coordinates of k are in the reciprocal axes of the conventional cell.", "The remaining notes are on the crystal's structure and ground state.", "Few compounds of Pa have been made, so a missing competing phase is likelier than usual.", "Where empty 5f levels set the gap, that in r²SCAN can be far narrower than a hybrid functional's, and we haven't tested it against measurement.", "With spin–orbit coupling a gap in r²SCAN is usually too narrow, so it needn't be nearer the real one than the gap without."], "caution": "Some of these results are doubtful; see the notes after them.", "values": {"refractive_index_at_long_wavelengths": 1.78, "electronic_permittivity": 3.18, "refractive_index_at_589_nm": 1.82, "refractive_index_at_589_nm_by_polarisation": {"at 12° from a": 1.78, "along b": 1.83, "at 31° from c": 1.84}, "birefringence_at_long_wavelengths": 0.052, "birefringence_at_589_nm": 0.057, "abbe_number": 34, "onset_of_direct_absorption_at_1_per_μm_eV": 4.76, "onset_above_band_gap_eV": 0.24, "onset_of_direct_absorption_at_10_per_μm_eV": 5.23, "direct_absorption_at_589_nm_per_μm": 0, "efficiency_of_an_ideal_solar_cell_0.5_μm_thick_by_direct_absorption_percent": 0.0}, "structure": {"cell": {"a": 6.919, "b": 7.826, "c": 6.394, "beta": 108.93}, "sites": [["Rb", "2e", 0, 0.1185, 0.25], ["Rb", "2e", 0, 0.6265, 0.25], ["Rb", "2f", 0.5, 0.3886, 0.25], ["Pa", "2f", 0.5, 0.8867, 0.25], ["O", "4g", 0.2963, 0.3002, 0.572], ["O", "4g", 0.3288, 0.0861, 0.0044]], "relaxed_in": "r²SCAN", "starting_structure": "a guess, made by putting other elements into another crystal's structure, and relaxing or resizing it with learned potentials"}, "ground_state": {"method": "r²SCAN", "program": "dft", "energy_above_hull_meV_per_atom": 0, "magnetic_order": "none"}, "notes_on_the_results": {"notes": ["Every transition is moved up by 0.93 eV, which makes the least direct gap 4.64 eV, as in HSE06. The band gap in HSE06 is 4.53 eV, and without phonons nothing is absorbed between the two.", "The transition across r²SCAN's least direct gap, at a point near k = (0.33, 0, −0.28), is forbidden or nearly so: its Kane energy 2|p|²/m is under 0.01 eV. No transition at that point up to 3.0 eV higher has a mean Kane energy of 1 eV.", "Some polarisation reaches 1 per μm at 4.69 eV, and at 4.95 eV all of them do, a spread of 0.26 eV. The first polarisation lies at 52° from a and the last at 35° from a, 87° apart.", "Up to 12 eV, the mean ε₂, smoothed by 0.1 eV, has peaks of 2.4 at 6.0 eV, 2.9 at 7.3 eV, 2.7 at 8.1 eV and 3.2 at 9.2 eV.", "Spin–orbit coupling, which is left out, narrows the least direct gap by 0.23 eV, and may move the onsets by as much."]}, "run_times": {"this_property": ["HSE06 single point with band energies (16 atoms, 20 k-points, bands at 9 k-points): 2.2 min on 16 vCPUs (Intel Xeon).", "r²SCAN single point with independent-particle optics (16 atoms, 48 k-points, 151 bands, k·p interpolation between the k-points): 2.8 min on 4 vCPUs (Intel Xeon).", "r²SCAN single point with independent-particle optics (16 atoms, 48 k-points, 1 k-point for the optics, 58 empty bands): 52 s on 4 vCPUs (Intel Xeon).", "Together these used 51 vCPU-minutes."]}}